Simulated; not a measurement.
{"formula": "Ta2FeAl3", "space_group": "P6_3/mmc", "property": "magnetic ground state among collinear orders", "method": {"name": "r²SCAN", "program": "dft", "known_error": "On metals of V to Ni other than oxides and halides in our tests, it told rightly whether a magnet has a net moment or is an antiferromagnet in 82 of 96, made strong magnets' net moments 14% too large on average, and gave moments to 13 of 22 that have no magnetic order. Its competing phases and elements may have used any of our builds. Put on one zero, their energies agreed within 0.13 meV per atom in nine of ten, but about one magnetic run in fifty ended in another state."}, "notes": ["The moments are spins alone, and a site's is that within a sphere whose radius is about 0.4 of its atom's shortest bond.", "The values with spin–orbit coupling rest on a further run, with no atom moved and the spins started along c. All the others leave it out.", "Plain r²SCAN's moments in the antiferromagnetic metals that we tested were about right where the measured ones are large, but 1 to 2 μB too high where those are about 2 μB or less. Plain r²SCAN also gives moments, small or large, to many metals that have no magnetic order."], "caution": "Some of these results are doubtful; see the notes after them.", "values": {"magnetic_order": "antiferromagnetic", "kind_of_order_is_decided_in_this_method": true, "net_moment_μB_per_formula_unit": 0.0, "site_moments_μB": {"Fe": [2.19, -2.19]}, "with_spin_orbit": {"sizes_of_spin_moments_μB": {"Fe": 2.2}}, "without_it_on_the_same_k_points": {"sizes_of_spin_moments_μB": {"Fe": 2.2}}, "list_of_orders": [{"order": "the ground state's order (spins opposed in all of the Fe–Fe pairs at 4.03 Å and none at 5.05 Å)", "energy_meV_per_magnetic_atom": -46}, {"order": "spins opposed in half of the Fe–Fe pairs at 4.03 Å and none at 5.05 Å", "energy_meV_per_magnetic_atom": -13.3}, {"order": "spins opposed in all of the Fe–Fe pairs at 4.03 Å and 2/3 at 5.05 Å", "energy_meV_per_magnetic_atom": -12.8}, {"order": "spins opposed in half of the Fe–Fe pairs at 4.03 Å and 2/3 at 5.05 Å", "energy_meV_per_magnetic_atom": -3.8}, {"order": "parallel spins", "energy_meV_per_magnetic_atom": 0}]}, "structure": {"cell": {"a": 5.058, "c": 8.041}, "sites": [["Ta", "4f", "1/3", "2/3", 0.0647], ["Fe", "2a", 0, 0, 0], ["Al", "6h", 0.8325, 0.665, 0.25]], "relaxed_in": "r²SCAN", "starting_structure": "a calculated one from the Open Quantum Materials Database"}, "ground_state": {"method": "r²SCAN", "program": "dft", "energy_above_hull_meV_per_atom": 0}, "notes_on_the_results": {"notes": ["By their coarse meshes of k-points, the list's energies can be several meV off.", "Spins are opposed in all of the Fe–Fe pairs at 4.02 Å and in none at 5.06 Å. The spins form alternating (001) layers, 4.0 Å apart.", "This is the lowest state found from 12 collinear starts. The list's distances and energies, per Fe, are from rougher runs with fewer k-points, on the structure relaxed from parallel spins. With the two compared states relaxed and with the full k-points, this state lies 46 meV per Fe below parallel spins. The list leaves out further states, from +12.1 up."]}}